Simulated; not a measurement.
{"formula": "Sc2Mo4Ni3C3", "space_group": "C2/c", "property": "relaxed structure and formation energy", "method": {"name": "r²SCAN", "program": "dft", "known_error": "On magnetic metals in our tests, it missed measured formation enthalpies by 0.08 eV per atom and volumes by 2% on average. Its competing phases and elements may have used any of our builds. Put on one zero, their energies agreed within 0.13 meV per atom in nine of ten, but about one magnetic run in fifty ended in another state."}, "notes": ["A learned potential took the relaxation's first steps, and DFT finished it. No distortion of lower symmetry was looked for, except any that an order of spins or orbitals brings, so the crystal may be unstable against one.", "The hull is built from a list of measured and predicted phases of these elements, in the same method. Most of those were relaxed by a learned potential and then loosely by DFT, which in a few left the potential's cell as it was.", "In our tests the cohesive energies of 22 transition metals missed by 0.4 eV per atom on average, and a compound carries its elements' errors in proportion.", "The states at the Fermi level are averaged over about 0.1 eV.", "A label such as Mo1 counts that element's sites, in the structure's order.", "Our list of phases has no other structure of this formula, so none was compared."], "caution": "Some of these results are doubtful; see the notes after them.", "values": {"formation_energy_eV_per_atom": -0.267, "energy_above_hull_meV_per_atom": 70, "cohesive_energy_eV_per_atom": 5.88, "band_gap_eV": 0.0, "states_at_fermi_level_per_eV_per_atom": 0.68, "unenhanced_sommerfeld_coefficient_mJ_per_K2_per_mol_of_atoms": 1.6, "density_g_per_cm3": 7.35, "volume_Å3_per_atom": 12.9, "magnetic_order": "ferromagnetic", "kind_of_order_is_decided_in_this_method": false, "net_moment_μB_per_formula_unit": 1.46, "dimensions_of_bonding": 3, "is_polar": false, "nearest_neighbours_Å": {"Mo–C": 2.03, "Sc–C": 2.36, "Mo–Ni": 2.61}, "neighbours": {"Sc": "3 C (2 at 2.36 and 1 at 2.37 Å), 8 Mo at 2.99 to 3.18 Å, 6 Ni at 3.04 to 3.20 Å and 2 Sc at 3.31 and 3.61 Å", "Mo1 and Mo2": "3 C at 2.03 to 2.12 Å, 3 Ni at 2.61 to 2.64 Å, 5 Mo at 2.85 to 3.09 Å and 4 Sc at 2.99 to 3.18 Å", "Ni1 and Ni2": "4 Ni at 2.62 to 2.64 Å, 4 Mo at 2.61 to 2.64 Å and 4 Sc at 3.04 to 3.20 Å", "C1 and C2": "4 Mo at 2.03 to 2.12 Å and 2 Sc at 2.36 to 2.37 Å [CMo₄Sc₂ octahedron, angles 85 to 100°]"}, "lowest_mixture_of_other_formulas": [{"formula": "Mo2C", "space_group": "Pbcn", "share_of_atoms": 0.375, "formation_energy_eV_per_atom": -0.132, "structure_is_from": "the Materials Project"}, {"formula": "ScNi3", "space_group": "R-3m", "share_of_atoms": 0.333, "formation_energy_eV_per_atom": -0.401, "structure_is_by_analogy": true}, {"formula": "Sc2Mo2C3", "space_group": "C2/m", "share_of_atoms": 0.292, "formation_energy_eV_per_atom": -0.527, "structure_is_from": "OQMD"}], "energy_above_that_mixture_meV_per_atom": 70}, "structure": {"cell": {"a": 9.103, "b": 5.25, "c": 13.337, "beta": 103.62}, "sites": [["Sc", "8f", 0.0399, 0.0824, 0.8776], ["Mo", "8f", 0.1107, 0.4037, 0.0853], ["Mo", "8f", 0.2276, 0.4206, 0.4148], ["Ni", "4e", 0, 0.4179, 0.25], ["Ni", "8f", 0.2463, 0.1579, 0.2524], ["C", "4c", 0.25, 0.25, 0], ["C", "8f", 0.0839, 0.2511, 0.5001]], "relaxed_in": "r²SCAN", "before_relaxation": {"source": "a calculated one from the Open Quantum Materials Database", "space_group": "C2/c", "cell": {"a": 9.148, "b": 5.282, "c": 13.442, "beta": 103.8}, "sites": [["Sc", "8f", 0.0393, 0.0821, 0.8784], ["Mo", "8f", 0.1113, 0.4047, 0.0847], ["Mo", "8f", 0.2266, 0.4211, 0.4153], ["Ni", "4e", 0, 0.4213, 0.25], ["Ni", "8f", 0.2447, 0.1578, 0.2518], ["C", "4c", 0.25, 0.25, 0], ["C", "8f", 0.0835, 0.2497, 0.5001]]}}, "notes_on_the_results": {"notes": ["Through its 3 C, Sc shares edges with 1 Sc and 2 Mo, and corners with 1 Sc (Sc–C–Sc 180°) and 8 Mo. Through its 3 C, each Mo shares edges with 1 Sc and 2 Mo, and corners with 4 Sc and 5 Mo (Mo–C–Mo 91 to 180°). That count leaves out Ni.", "The formation energy is relative to hcp Sc (ferromagnetic in r²SCAN, unlike the real metal; the moments lower that metal by about 40 meV per Sc atom), bcc Mo, ferromagnetic fcc Ni and graphite.", "The magnetic order is undecided, since the lowest states are too close to rank with confidence. DFT often gives a metal weak moments that the real one lacks, so this one's may not be real."]}, "run_times": {"relaxation_and_ground_state": ["The learned potential PET-OMat, first guess at the structure, which DFT may not use (24 atoms): 14 s on 4 vCPUs (AMD EPYC).", "r²SCAN single point, 26 runs: from 13 s (24 atoms, 120 k-points, light settings) to 6.8 min (48 atoms, 60 k-points, spin-polarised, light settings) on 16 vCPUs (Intel Xeon), summing to 41 min.", "r²SCAN relaxation, 3 runs (5 steps): from 62 s (24 atoms, 300 k-points) to 9.9 min (48 atoms, 150 k-points, spin-polarised) on 16 vCPUs (Intel Xeon), summing to 12 min.", "r²SCAN single point with band energies (24 atoms, 300 k-points, bands at 234 k-points, spin-polarised): 2.6 min on 16 vCPUs (Intel Xeon).", "Together these used 15 vCPU-hours."]}}